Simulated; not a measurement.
{"formula": "CuGaTeSe", "space_group": "Cc", "property": "point defect", "of": {"defect": "Cu vacancy"}, "method": {"name": "HSE06 supercell at one k-point, with the atoms held where r²SCAN+rVV10 left them after a search in PBEsol, and corrected for its size", "program": "VASP 6.6.1, with our DFT code for the band gap and the permittivities, and pydefect 0.10.1 for the correction"}, "notes": ["Charges from +1 to −1 were calculated, in a supercell of 48 atoms whose images lie 10.8 Å apart. There, at one mean-value k-point, away from Γ, VASP relaxed six defect structures with PBEsol, and then, with r²SCAN+rVV10, the best at each charge that the defect held. A relaxation stops, often at its first step in the second functional, once it is predicted to gain under 4 meV more in the first or 8 meV in the second, and that gain is counted. One that runs out of steps may have up to 50 meV left. The size correction (after Kumagai and Oba) uses a static permittivity of 12.4 to 13.5 by axis.", "A shallow level's depth isn't the hybrid's own, since the model takes its mass and permittivity from the study in r²SCAN.", "The remaining notes are on the crystal's structure and ground state.", "r²SCAN+rVV10 puts Cu's and Ag's filled d levels too high, so such a compound's gap is typically 0.6 to 1.1 eV too narrow, and can close."], "caution": "Some of these results are doubtful; see the notes after them.", "values": {"host_band_gap_eV": 1.36, "stable_charges": [0, -1], "transition_levels": [{"charges": "0/-1", "above_valence_band_eV": 0.04, "below_conduction_band_eV": 1.32, "kind": "shallow acceptor"}]}, "structure": {"cell": {"a": 8.189, "b": 8.187, "c": 7.026, "beta": 125.01}, "sites": [["Cu", "4a", 0, 0.138, 0], ["Ga", "4a", 0.0242, 0.3854, 0.4995], ["Te", "4a", 0.1337, 0.1195, 0.7503], ["Se", "4a", 0.1417, 0.3725, 0.2492]], "relaxed_in": "r²SCAN+rVV10", "starting_structure": "a calculated one from the Open Quantum Materials Database"}, "ground_state": {"method": "r²SCAN+rVV10", "program": "our DFT code", "energy_above_hull_meV_per_atom": 14, "magnetic_order": "none"}, "notes_on_the_results": {"notes": ["VASP then ran HSE06 on two of the defect's structures and on the perfect cell, with the atoms held. Those are the states that were stable in r²SCAN or might become so, and the hybrid hasn't tested any other charge. The valence-band top is the perfect cell's highest level, moved by r²SCAN's step from its k-point to the true top, and the gap of 1.4 eV is HSE06's by our DFT code. These values leave out spin–orbit coupling, which narrows the ground state's gap by 0.08 eV.", "As the Fermi level rises through the gap, the defect's charge goes from 0 to −1. (0/−1) is shallow: no deeper state of its hole was found, and a hydrogen-like model with a calculated band mass of 0.41 free-electron masses binds it by roughly 0.035 eV. No positive state was found to be stable in the gap.", "Counting from the valence-band top, the study from r²SCAN+rVV10's energies, in the same gap, has (0/−1) shallow, about 0.035 eV from the valence-band top by a hydrogen-like model.", "At a charge of −1, its 2 nearest Se (at first 2.40 Å away) move about 0.1 Å inwards, and its 2 nearest Te (at first 2.55 Å away) move about 0.15 Å inwards.", "In HSE06 some of the charge is in a band at a charge of 0, so that state is left out.", "These further numbers aren't settled. A state at a charge of 0 isn't counted, since some of the charge is in a band. If it is counted, then by HSE06's own states, at 0 and −1, (0/−1) lies 0.02 eV above the valence-band top. The energy of so spread a hole depends on the cell. At its one k-point, the perfect crystal's highest filled level lies 0.21 eV below the valence-band top, and the hole gains up to 0.11 eV by exchange with itself."], "on_the_method": {"known_error": "This sort of defect wasn't checked systematically, but donors' levels deeper than 0.1 eV were 0.3 eV from measured ones on average, and anion vacancies' 0.5 eV."}}, "run_times": {"this_property": ["Our DFT code, r²SCAN single point, 2 runs (8 atoms): 7 s (60 k-points) and 16 s (200 k-points) on 4 vCPUs (AMD EPYC).", "Our DFT code, r²SCAN single point with band energies (8 atoms, 128 k-points, bands at 172 k-points): 19 s on 16 vCPUs (AMD EPYC).", "Our DFT code, r²SCAN single point with band energies (8 atoms, 128 k-points, bands at 5 k-points): 12 s on 4 vCPUs (AMD EPYC).", "Our DFT code, HSE06 single point with band energies (8 atoms, 75 k-points, bands at 2 k-points): 2.0 min on 16 vCPUs (AMD EPYC).", "Our DFT code, r²SCAN single point with band energies (8 atoms, 100 k-points, bands at 4 k-points): 14 s on 4 vCPUs (AMD EPYC).", "Our DFT code, r²SCAN DFPT Γ-point phonons, permittivity and Born charges with their ground state (8 atoms, 200 k-points, further k-points of its own for the field's response): 4.8 min on 16 vCPUs (AMD EPYC).", "pydefect, finite-size charge corrections, 6 runs: 2 to 3 s each on 4 vCPUs, summing to 14 s.", "Its runs, timed or not, include those on the perfect crystal, and the semilocal search for the defect's structures."]}}